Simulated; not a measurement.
{"material": "amorphous Si₁₉Te₈₁", "family": "infrared chalcogenide glasses", "design": {"base": "Te", "second": "Si", "second_percent": 19, "third": null, "third_percent": 0, "fourth": null, "fourth_percent": 0}, "nominal_atomic_percent": {"Si": 19.0, "Te": 81.0}, "method": "One cell of this glass, which learned potentials quenched from the melt and DFT then relaxed. One cell's values scatter about the glass's. The melts were cooled under a load, which was chosen to bring six trial glasses near their measured densities. So fast a quench leaves more disorder than a real glass has, and the composition may really crystallise or unmix. VASP then calculated the cells in r²SCAN+rVV10 at one k-point, without spin. A cell counts as relaxed if no force is over 0.15 eV/Å. A learned potential proposes how the ions follow a strain or a field, and directions in which it slides are pinned. That can leave one cell's modulus a fifth too high. The moduli are Voigt's averages, an upper bound. Neighbours are counted within 0.4 Å of the sum of their covalent radii but not across four-membered rings, and their means are over the atoms. The mean bond length averages each kind of bond's median. The formation energy is from the elements' crystals and molecules, whose runs had their own cutoff and k-meshes, with no correction. The electrons' responses are plain r²SCAN's. The spectrum is of independent electrons on a finer mesh, with the empty bands raised by HSE06's shift. Tauc's line is fitted where α is 100,000 to 400,000 per cm. The index is at 1550 nm, from that spectrum alone. The index leaves out the defects' absorption, below the Tauc gap or under 0.25 eV in r²SCAN. A nearly gapless cell's index can be a fifth from the others'.", "check_against_measurements": {"summary": "Against measurements on chalcogenide films and glasses, this method's mean error, and its root-mean-square error in a change, were: density 3% low and 4% (32 cases, and 1 with no value); Young's modulus 14% low and 20% (32 cases); index 7% high and 11% (18 cases); dielectric constant κ 4% high and 24% (8 cases, and 2 with no value); Tauc gap 22% low and 29% (27 cases). Over amorphous materials of all sorts, they were 1% high and 2% for 50 bond lengths, and 1% high and 13% for 53 coordination numbers. Between like materials the Tauc gap did no better than predicting no change. There were too few cases to judge dielectric constant κ. No formation energy or thermal conductivity was compared.", "properties": {"density": {"bar": "met", "least_change_taken_as_resolved": "10%"}, "Young's modulus": {"bar": "missed, with an error in a change of 20%, against a bar of 13% and 44% for predicting no change", "least_change_taken_as_resolved": "22%"}, "refractive index": {"bar": "missed, with an error in a change of 11%, against a bar of 3.5% and 22% for predicting no change", "least_change_taken_as_resolved": "13%"}, "mean bond length": {"bar": "missed, with an error in a change of 2.7% among films, against a bar of 2% and 22% for predicting no change", "least_change_taken_as_resolved": "4%"}, "mean coordination number": {"bar": "missed, with an error in a change of 13% (15% among films), against a bar of 10% and 69% for predicting no change", "least_change_taken_as_resolved": "17%"}}, "failed": {"Tauc gap, between like materials": "an error in a change of 29%, against a bar of 9% and 24% for predicting no change"}}, "atoms_in_the_cell": {"Si": 19, "Te": 81}, "density_g_per_cm3": 5.005, "youngs_modulus_gpa": 17.515, "mean_coordination": 2.4, "mean_bond_length_angstrom": 2.635, "formation_energy_ev_per_atom": 0.063, "bulk_modulus_gpa": 14.481, "shear_modulus_gpa": 6.745, "failures": [], "structure_from_the_learned_potential": {"cubic_cell_side_angstrom": 15.222, "positions_angstrom": {"Si": [[14.218, 7.536, 8.98], [2.704, 1.852, 8.674], [6.703, 4.193, 3.437], [11.55, 3.823, 14.608], [9.294, 13.322, 4.314], [14.215, 5.631, 6.475], [0.804, 2.84, 5.251], [9.719, 11.015, 14.843], [8.217, 4.3, 13.127], [5.187, 2.864, 13.592], [12.609, 3.914, 6.501], [6.158, 13.934, 4.219], [8.82, 2.054, 13.36], [5.128, 3.517, 11.307], [9.248, 5.345, 5.727], [4.676, 1.634, 9.927], [0.462, 14.983, 9.784], [5.156, 9.228, 6.223], [9.808, 10.473, 11.244]], "Te": [[10.193, 12.916, 11.646], [3.942, 10.723, 7.818], [7.413, 4.494, 10.741], [3.603, 7.678, 0.099], [3.929, 7.056, 3.1], [13.633, 12.287, 14.519], [14.273, 6.769, 12.746], [7.898, 12.517, 13.896], [4.108, 8.445, 12.533], [6.676, 8.869, 14.759], [13.295, 12.725, 11.502], [10.033, 1.313, 11.25], [3.784, 15.1, 11.61], [0.549, 14.053, 5.069], [14.721, 1.505, 0.617], [4.413, 14.415, 0.432], [14.073, 1.862, 6.574], [8.224, 5.82, 2.235], [12.358, 11.645, 5.843], [11.074, 9.736, 9.194], [12.659, 3.233, 12.422], [12.503, 0.506, 2.966], [11.139, 3.597, 8.506], [2.091, 10.875, 0.447], [15.024, 9.406, 12.476], [0.834, 13.485, 11.761], [1.411, 1.311, 3.399], [13.332, 14.48, 9.091], [3.504, 5.396, 10.723], [1.606, 4.228, 13.441], [9.869, 6.01, 8.076], [1.772, 13.633, 0.608], [7.773, 13.581, 2.316], [10.668, 0.037, 5.082], [0.008, 12.012, 7.226], [13.924, 13.379, 3.075], [10.332, 11.074, 3.955], [0.604, 9.342, 9.794], [6.666, 0.801, 13.652], [13.297, 7.979, 6.648], [2.213, 14.685, 7.953], [10.187, 1.886, 0.243], [6.472, 1.03, 8.324], [5.208, 1.04, 4.182], [8.819, 7.466, 4.417], [10.722, 12.232, 7.946], [13.301, 4.391, 1.142], [13.702, 0.838, 13.349], [7.579, 9.038, 7.0], [0.23, 5.136, 4.33], [8.77, 9.484, 1.358], [1.749, 10.06, 3.102], [2.889, 3.388, 6.705], [6.325, 4.825, 14.704], [5.575, 11.519, 15.165], [3.024, 2.17, 14.702], [10.851, 9.407, 13.25], [4.245, 4.368, 2.816], [7.377, 9.692, 11.205], [11.989, 6.792, 2.0], [0.893, 2.193, 10.42], [7.04, 11.103, 8.841], [11.09, 4.12, 4.469], [5.269, 6.571, 8.871], [14.207, 9.832, 3.296], [3.976, 6.981, 6.329], [7.61, 13.373, 6.207], [8.146, 14.78, 10.049], [1.525, 9.706, 6.61], [13.393, 8.861, 0.847], [5.252, 10.134, 3.806], [10.133, 5.788, 13.823], [1.171, 6.228, 0.081], [7.03, 4.211, 5.931], [12.39, 6.972, 10.639], [0.434, 5.515, 8.52], [4.032, 12.608, 4.196], [3.096, 10.974, 12.015], [11.217, 12.955, 0.303], [5.294, 12.78, 11.319], [7.304, 1.916, 2.56]]}}, "structure_relaxed_by_dft": {"cubic_cell_side_angstrom": 15.334, "positions_angstrom": {"Si": [[14.152, 7.616, 8.864], [2.648, 1.878, 8.896], [6.572, 4.03, 3.47], [11.564, 3.995, 14.901], [9.249, 13.405, 4.302], [14.242, 5.609, 6.453], [0.805, 2.811, 5.31], [9.886, 11.112, 14.969], [8.217, 4.399, 13.444], [5.145, 3.021, 13.737], [12.708, 3.839, 6.536], [6.033, 13.718, 4.153], [8.839, 2.155, 13.642], [5.164, 3.657, 11.467], [9.221, 5.163, 5.829], [4.614, 1.742, 10.205], [0.376, 15.182, 10.117], [5.444, 9.239, 6.364], [10.094, 10.531, 11.404]], "Te": [[10.287, 13.021, 11.739], [4.165, 10.681, 7.974], [7.458, 4.656, 11.037], [3.911, 8.039, 14.089], [4.402, 7.184, 3.277], [13.72, 12.469, 15.047], [14.366, 6.951, 12.604], [7.902, 12.345, 13.935], [3.855, 8.817, 11.445], [7.263, 8.537, 15.182], [13.408, 12.874, 11.935], [10.02, 1.382, 11.517], [3.762, 15.331, 11.974], [0.738, 14.115, 5.144], [14.82, 1.542, 0.631], [4.304, 15.062, 0.966], [14.131, 1.749, 6.501], [8.248, 5.594, 2.385], [12.398, 11.876, 6.005], [11.3, 9.917, 9.282], [12.581, 3.375, 12.662], [12.675, 0.256, 2.859], [11.337, 3.478, 8.603], [2.076, 11.475, 0.008], [14.995, 9.647, 12.299], [0.777, 13.928, 12.3], [1.43, 1.487, 3.313], [13.329, 14.591, 9.581], [3.505, 5.364, 10.531], [1.524, 4.393, 13.235], [9.874, 5.791, 8.187], [1.753, 14.035, 1.01], [7.697, 13.393, 2.287], [10.632, 0.071, 4.841], [0.228, 12.102, 7.12], [14.208, 13.32, 3.198], [10.418, 11.186, 4.156], [0.334, 9.537, 9.593], [6.64, 0.939, 13.686], [13.214, 7.913, 6.512], [2.174, 14.775, 8.361], [10.205, 2.034, 0.442], [6.408, 1.03, 8.653], [4.915, 0.688, 3.64], [8.729, 7.314, 4.572], [10.652, 12.38, 8.066], [13.39, 4.613, 1.222], [13.795, 0.984, 13.44], [7.808, 8.967, 7.25], [0.251, 5.102, 4.381], [9.199, 9.585, 1.525], [2.106, 9.512, 2.021], [2.913, 3.218, 6.779], [6.296, 4.842, 15.034], [5.789, 10.848, 15.07], [2.858, 2.434, 14.694], [11.157, 9.533, 13.446], [4.123, 4.447, 2.935], [7.722, 9.6, 11.408], [12.1, 6.831, 2.371], [0.68, 2.344, 10.428], [7.191, 11.01, 9.109], [11.104, 4.024, 4.555], [5.392, 6.541, 8.869], [15.013, 9.717, 3.286], [4.141, 7.043, 6.237], [7.505, 13.564, 6.179], [8.166, 14.906, 10.296], [1.793, 9.91, 6.47], [13.265, 9.063, 1.237], [5.73, 10.132, 3.988], [10.11, 5.943, 14.095], [1.606, 6.656, 14.855], [7.01, 3.936, 5.953], [12.373, 7.067, 10.62], [0.382, 5.68, 8.493], [3.976, 12.265, 4.174], [2.808, 11.396, 11.709], [11.176, 13.188, 0.327], [5.16, 13.009, 11.373], [7.25, 1.773, 2.502]]}}, "run_times": ["melt and quench on a learned NEP in LAMMPS, and an anneal on PET-MAD-S 1.6, 6 runs (100 atoms): 973 to 1,748 s each on 4 vCPUs (AMD EPYC).", "r²SCAN+rVV10 relaxation in VASP, 6 runs (100 atoms): 634 to 2,003 s each on 16 vCPUs (AMD EPYC, Intel Xeon).", "r²SCAN response to a field in VASP, with no result, 3 runs: 103 to 149 s each on 16 vCPUs (AMD EPYC, Intel Xeon).", "r²SCAN+rVV10 elastic constants in VASP, 6 runs (100 atoms): 845 to 1,619 s each on 16 vCPUs (AMD EPYC, Intel Xeon).", "HSE06 levels in VASP, 4 runs (100 atoms): 159 to 258 s each on 16 vCPUs (AMD EPYC, Intel Xeon).", "r²SCAN optical spectrum in VASP, 4 runs (100 atoms): 579 to 827 s each on 16 vCPUs (AMD EPYC).", "r²SCAN response to a field in VASP (100 atoms): 1,432 s on 16 vCPUs (Intel Xeon).", "r²SCAN+rVV10 force constants in VASP (100 atoms): 567 s on 16 vCPUs (Intel Xeon)."]}